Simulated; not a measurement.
{"title": "A matched pair for the selective deposition of Mo: Mo(CO)₆, with no inhibitor, on NiAl(110) and on SiO₂", "precursor": "Mo(CO)₆ [hexacarbonylmolybdenum]", "co-reactant": "H₂ [hydrogen]", "series": ["Selective deposition: Mo(CO)₆ [hexacarbonylmolybdenum], with no inhibitor, on two surfaces. The first is each member in turn, and the second is amorphous SiO₂ with 4.1 OH per nm²", "Selective deposition: each precursor, with no inhibitor, on two surfaces. The first is bare NiAl(110), and the second is amorphous SiO₂ with 4.1 OH per nm²"], "method": "Plane-wave PAW DFT, on periodic slabs. Learned potentials quenched any glass and proposed the poses and paths, and r²SCAN+rVV10 refined the lowest, so it gives the structures, bond lengths and charges. The other functionals' energies are single points on those structures, with hybrids only where the slab has a gap. A lower pose or path may exist, and only a few sorts of first reaction were searched.", "known_errors": "Such calculations failed our test of whether they predict a measured selectivity. A kinetic rule, which we fixed beforehand, turned their energies into a call of growth on one surface, on the other, or with no selectivity. It was right for 22 of 50 published cases (44%), where always saying “no selectivity” is right for 25. Of the 25 selective cases it got 6 and had 3 backwards, and it called 9 of the other 25 selective. Where all the functionals agreed it was right for 19 of 38. On 24 further cases it got 11, as does that same guess. This tests the slabs, the energies and that rule together, and says nothing of any one energy's accuracy. The simpler comparisons of rates that are given here weren't tested themselves, and neither they nor the methods' agreement should be read as a forecast of whether or where a film grows. Each surface is one small, ideal patch, which is taken to stay as it is. A rate is that of the most reactive site that was found, however scarce, so a face with few such sites can seem as reactive as one with many. Steps, grain boundaries, dirt, later reactions, the precursor's decomposition in the gas and the growth of nuclei are left out, so a ratio of first steps' rates isn't a film's selectivity. This method's transition states missed our check against measurements: r²SCAN+rVV10 put 18 of 19, mostly of small molecules on silicon and metals, lower against the gas than experiments do, and was off by 0.38 eV on average (76% of their mean size, or 3.7 decades in a rate at 250 °C), and rev-vdW-DF2 by 0.30 eV (59%). A second check judged r²SCAN+rVV10's mean errors by pass marks that we fixed beforehand. Its measurements are mostly of small molecules, and its desorptions mostly of weakly bound ones, near 200 K. The 55 free-energy barriers to desorption from metals were 22% off, mostly too high, which passes, but is no better than guessing one value for all (rev-vdW-DF2 was 30% off, mostly too low, and misses). Without Au and Ag r²SCAN+rVV10's error is 32%, which would miss. The 31 on bare oxides and graphite were 18% off, which passes (rev-vdW-DF2 was 29% off, and misses). The 20 prefactors of desorption were 1.5 decades off, mostly too high, which only just passes, but is no better than guessing one value for all. The 16 free-energy barriers to a first reaction on metals were 26% off, mostly too low, which misses (rev-vdW-DF2 was 26% off, mostly too low, and misses). The 14 free-energy barriers to a layer's decomposition on metals were 51% off, mostly too high, which misses, and is no better than guessing one value for all (rev-vdW-DF2 was 50% off, and misses). The worst was four times too high, in a perfect layer that left its fragments no free site, and 3 more layers gave no value. The 10 chances that a precursor reacts at a collision were 4.2 decades off, too high in 8, which misses, and is no better than guessing one value for all (rev-vdW-DF2 was 4.0 decades off, too high in 8, and misses). About half of those references are our estimates from the dose that saturates a face, whereas the calculation is for its best site. The 12 chances that H₂ or CH₄ reacts at a collision with a metal were 1.6 decades off, too high in 12, which passes (rev-vdW-DF2 was 1.0 decades off, too high in 10, and passes). The 43 full layers' densities were 27% off, which misses. On metals the outcome was right for 42 of 43 molecules that react on heating, and 18 of 27 that leave whole, which misses. Another 5 of its slowest cases hadn't ended. No rate was checked for a precursor of Mo, Ru or Hf, on a native oxide, or for any precursor on a layer. The SiO₂ slab isn't in its lowest form. The values here count from the slab as it was prepared, unless they say otherwise.", "definitions": "Energies are electronic ones, in eV, with no zero-point term. A binding energy, a top and a reaction energy count from the surface and the molecule apart, and are negative where they lie lower. A reaction's top is its highest saddle, or what stands in for one, and its products may lie higher still. Its barrier is that top above the whole molecule's bound state, as it's given. No barrier was searched between that state and the gas or a path's start, so the desorption barrier is taken as the binding's size. A reaction's values are those of the site where its path was followed, and its product may lie lower at another. A table of the fastest reaction's rates takes each method's own fastest at each temperature. A star marks what is bound to the surface, and ·H a molecule or ligand that has taken up a hydrogen.", "rates": {"about": "Rates are by transition-state theory, from each named method's energies on r²SCAN+rVV10's structures, with a value for each temperature. The spread is the range of the methods' logarithms. rev-vdW-DF2 and optB88-vdW are close kin, so their agreement shows little. Gases are ideal, with their translation, rigid rotation, symmetry number and spin. Calculated vibrations are r²SCAN+rVV10's harmonic ones, of the whole molecule and of the surface's light atoms that it engages. A small imaginary one counts as real, and any under 50 cm⁻¹ is raised to that. Every site is taken to cover 0.2 nm², to match the calculated one, to ignore its neighbours and to trap each molecule that strikes it while it's empty. Desorption follows from that by detailed balance. “At once” marks a constant over kT/h, about 10¹³ s⁻¹, where this theory fails and no spread is given. A reaction's rate is how fast an unreacted site is converted for good, if that were its only reaction. A product can fall back until its by-product leaves, or until a further step uses it up, which is assumed to take a second. Only the time that a site spends unreacted is counted, so a rate can exceed that step's. An H atom that splits off an arriving molecule on a metal is assumed not to return. The rate includes the wait for a molecule, so it can't exceed the collisions, and methods that all reach that limit may still differ on the barrier. Tunnelling, other conformers and a weakly bound molecule's free gliding are left out, so the spread isn't the whole error. These are single steps on an ideal face, and not rates of growth.", "celsius": [150, 250, 350], "pressures_Pa": {"precursor": 10, "co-reactant": 100}}, "surfaces": {"NiAl(110)": {"is": "bare NiAl(110)", "work_function_eV": {"r²SCAN+rVV10": 4.87}}, "SiO₂": {"is": "amorphous SiO₂ with 4.1 OH per nm²", "note": "This is one patch of 1.5 nm² of one glass, whose sites differ from each other and from other patches'. It has strained small rings, and hollows about 5 Å deep.", "slab's_band_edges_from_the_vacuum_eV": {"r²SCAN+rVV10": {"highest_filled": -8.15, "lowest_empty": -1.93}, "HSE06-D3(BJ)": {"highest_filled": -9.09, "lowest_empty": -1.75}}}}, "precursor_on_the_clean_surfaces": {"SiO₂": {"cell": "1.45 nm², 101 atoms before the gas, 1×1 k-points and 540 eV", "whole_molecule": {"held_by": "2 hydrogen bonds between its O and the face's H", "shortest_distances_Å": {"its O to the face's H": 1.9}, "bader_charge_of_the_bound_molecule_e": 0.0, "binding_energy_eV": {"r²SCAN+rVV10": -0.76, "rev-vdW-DF2": -0.64, "optB88-vdW": -0.95, "HSE06-D3(BJ)": -0.89, "ωB97M-V": -0.78, "spread": "0.31 eV (41%)"}, "vibrations": "calculated", "desorption": {"log10_prefactor_per_second_at_250_C": 17.6, "log10_rate_constant_per_second": {"r²SCAN+rVV10": [9.9, 11.4, 12.3], "rev-vdW-DF2": [11.3, 12.5, "at once"], "optB88-vdW": [7.5, 9.5, 10.8], "HSE06-D3(BJ)": [8.3, 10.1, 11.3], "ωB97M-V": [9.6, 11.1]}}}, "fastest_reaction_by_r²SCAN+rVV10_at_250_C": {"equation": "Mo(CO)₆ → Mo(CO)₅* + CO", "sort": "loss of its CO to the gas", "lengths_at_its_top_Å": {"Mo–C, parting": 3.02, "Mo–O, forming": 2.88}, "top_eV": {"r²SCAN+rVV10": 0.37, "rev-vdW-DF2": 0.52, "optB88-vdW": 0.14, "HSE06-D3(BJ)": 0.25, "ωB97M-V": 0.22, "spread": "0.38 eV (103%)"}, "reaction_energy_with_the_by_product_in_the_gas_eV": {"r²SCAN+rVV10": 0.25, "rev-vdW-DF2": 0.41, "optB88-vdW": 0.06, "HSE06-D3(BJ)": 0.16, "ωB97M-V": 0.05, "spread": "0.36 eV (144%)"}, "desorption_barrier_of_the_by_product_eV": {"r²SCAN+rVV10": 0.11, "rev-vdW-DF2": 0.09, "optB88-vdW": 0.14, "HSE06-D3(BJ)": 0.12, "ωB97M-V": 0.11, "spread": "0.05 eV (45%)"}, "vibrations": "calculated", "log10_prefactor_per_second_at_250_C": 13.3}}}, "co_reactant_on_the_clean_surface": {"NiAl(110)": {"cell": "0.92 nm², 64 atoms before the gas, 3×3 k-points and 510 eV", "whole_molecule": {"held_by": "2 bonds between its H and the face's Ni", "shortest_distances_Å": {"its H to the face's Ni": 1.59}, "its_most_stretched_bond": "H–H, by 18%", "bader_charge_of_the_bound_molecule_e": -0.07, "binding_energy_eV": {"r²SCAN+rVV10": -0.08, "rev-vdW-DF2": 0.09, "optB88-vdW": 0.17, "spread": "0.25 eV"}, "vibrations": "calculated", "desorption": {"log10_rate_constant_per_second": {"r²SCAN+rVV10": ["at once", "at once", "at once"], "rev-vdW-DF2": ["at once", "at once", "at once"], "optB88-vdW": ["at once", "at once", "at once"]}}}, "fastest_reaction_by_r²SCAN+rVV10_at_250_C": {"equation": "H₂ → H* + H*", "doubts": ["Some of these results are doubtful; see the notes after them."], "sort": "scission of its H–H bond", "lengths_at_its_top_Å": {"H–H, parting": 1.21}, "bader_charge_of_the_gas's_atoms_at_its_end_e": -0.9, "barrier_eV": {"r²SCAN+rVV10": 0.07, "rev-vdW-DF2": 0.11, "optB88-vdW": 0.14, "spread": "0.07 eV"}, "top_eV": {"r²SCAN+rVV10": -0.01, "rev-vdW-DF2": 0.2, "optB88-vdW": 0.31, "spread": "0.32 eV"}, "reaction_energy_eV": {"r²SCAN+rVV10": -0.85, "rev-vdW-DF2": -0.57, "optB88-vdW": -0.46, "spread": "0.39 eV (46%)"}, "vibrations": "calculated", "log10_prefactor_per_second_at_250_C": 12.9, "notes_on_the_results": {"doubts": ["By r²SCAN+rVV10 at 250 °C its H could return within a second, so its rate holds only if that H is carried off.", "Its reaction energy is that of a lower form of the product, to which no way was calculated."]}}, "log10_rate_of_the_fastest_reaction_per_site_per_second": {"r²SCAN+rVV10": [4.6, 4.6, 4.6], "rev-vdW-DF2": [2.1, 2.5, 2.8], "optB88-vdW": [0.8, 1.5, 2.0], "spread": [3.8, 3.1, 2.6]}}}, "co_reactant_on_what_the_precursor_leaves_at_250_C": {"SiO₂": {"the_fragment": "It's the product of Mo(CO)₆ → Mo(CO)₅* + CO. The fragment is taken as given. By r²SCAN+rVV10 at 250 °C and 10 Pa it forms at 10^-4.7 s⁻¹ for each site. An atom that is called the face's may be the fragment's.", "cell": "1.45 nm², 112 atoms before the gas, 1×1 k-points and 540 eV", "doubts": ["Some of these results are doubtful; see the notes after them."], "whole_molecule": {"held_by": "no bond or hydrogen bond, going by distances", "shortest_distances_Å": {"its H to the face's Si": 3.43}, "bader_charge_of_the_bound_molecule_e": 0.0, "binding_energy_eV": {"r²SCAN+rVV10": -0.07, "rev-vdW-DF2": -0.12, "optB88-vdW": -0.1, "HSE06-D3(BJ)": -0.1, "ωB97M-V": -0.05, "spread": "0.07 eV"}, "vibrations": "calculated", "desorption": {"log10_prefactor_per_second_at_250_C": 11.3, "log10_rate_constant_per_second": {"r²SCAN+rVV10": [11.5, 11.5, 11.5], "rev-vdW-DF2": [11.0, 11.0], "optB88-vdW": [11.2, 11.2, 11.2], "HSE06-D3(BJ)": [11.1, 11.2, 11.2], "ωB97M-V": [11.7, 11.7, 11.6]}}}, "fastest_reaction_by_r²SCAN+rVV10_at_250_C": {"equation": "Mo(CO)₅* + H₂ → Mo(CO)₅(H₂), which leaves the face", "sort": "displacement of the whole fragment from the face", "lengths_at_its_top_Å": {"Mo–O, parting": 3.05, "Mo–H, forming": 2.65}, "barrier_eV": {"r²SCAN+rVV10": 0.42, "rev-vdW-DF2": 0.44, "optB88-vdW": 0.45, "HSE06-D3(BJ)": 0.39, "ωB97M-V": 0.41, "spread": "0.06 eV (14%)"}, "top_eV": {"r²SCAN+rVV10": 0.35, "rev-vdW-DF2": 0.31, "optB88-vdW": 0.36, "HSE06-D3(BJ)": 0.29, "ωB97M-V": 0.36, "spread": "0.07 eV (20%)"}, "reaction_energy_with_the_by_product_in_the_gas_eV": {"r²SCAN+rVV10": 0.83, "rev-vdW-DF2": 0.69, "optB88-vdW": 1.06, "HSE06-D3(BJ)": 0.88, "ωB97M-V": 0.79, "spread": "0.37 eV (45%)"}, "desorption_barrier_of_the_by_product_eV": {"r²SCAN+rVV10": 0.82, "rev-vdW-DF2": 0.72, "optB88-vdW": 0.97, "HSE06-D3(BJ)": 0.97, "ωB97M-V": 0.81, "spread": "0.25 eV (30%)"}, "vibrations": "calculated", "log10_prefactor_per_second_at_250_C": 10.7}, "log10_rate_of_the_fastest_reaction_per_site_per_second": {"r²SCAN+rVV10": [0.0, 1.2, 1.9], "rev-vdW-DF2": [0.7, 1.6, 2.2], "optB88-vdW": [-2.5, -0.1, 1.4], "HSE06-D3(BJ)": [-0.3, 1.5, 2.3], "ωB97M-V": [0.1, 1.2, 1.9], "spread": [3.2, 1.7, 0.9]}, "other_reactions": [{"equation": "Mo(CO)₅* + H₂ → Mo(CO)₄(H₂)* + CO", "doubts": ["Some of these results are doubtful; see the notes after them."], "r²SCAN+rVV10": {"top_eV": 1.08, "reaction_energy_with_the_by_product_in_the_gas_eV": 0.98}, "notes_on_the_results": {"doubts": ["Its saddle is DFT's version of a proposed path's top, and wasn't joined to the reactants and the product, so a higher one may lie on the way."]}}], "notes_on_the_results": {"doubts": ["D3's coefficients for Mo switch near these structures, by a step of about 0.08 eV for each such atom, so HSE06-D3(BJ)'s values are less sure."]}}}, "comparison": {"about": "These are calculated steps on ideal slabs, and no forecast of whether or where a film grows, even where the methods agree. A rule that we built on such steps called 22 of 50 published cases of selective deposition rightly (44%), where always saying “no selectivity” gets 25. What follows comes from the same states as the rates above. The precursor's uptake is how often an empty site gains it for at least a second. Where the bound molecule stays that long, every collision is assumed to count, less any that a calculated saddle before that state turns back. Otherwise it's the collisions times the chance of its likeliest reaction that leaves its central atom there. It has a range where a product can fall back or carry that atom off, or where the whole molecule, if it ignored its neighbours, would fill most sites but leaves within a second, as the further step that uses that state up takes a second or no time. Where r²SCAN+rVV10 has a by-product leave within that second, its calculated exit is the further step, and gives no range.", "log10_of_the_precursor's_uptake_on_NiAl(110)_over_that_on_SiO₂": {"r²SCAN+rVV10": [9.9, 7.9, "4.6 to 7.9"], "rev-vdW-DF2": [10.1, "6.1 to 7.9", "3.0 to 6.3"], "optB88-vdW": [4.5, 2.4, "-0.1 to 2.4"], "spread": [5.6, 5.5, 5.5]}, "at_250_C": "By r²SCAN+rVV10, on NiAl(110) the precursor is taken up by reacting (Mo(CO)₆ → Mo(CO)₅* + CO*), at about 10^3 s⁻¹. On SiO₂ the precursor is taken up by reacting (Mo(CO)₆ → Mo(CO)₅* + CO), at about 10^-5 s⁻¹. Its calculated uptake is at least tenfold faster on NiAl(110) by all 3 methods."}, "run_times": {"about": "Measured hours of all the calculations that this pair draws on, most of which other records share. A card is a GPU.", "programs": ["dft", "dft", "PET-MAD-S 1.6.0", "simple-dftd3 1.7"], "r²SCAN+rVV10": {"core_hours": 309.53}, "rev-vdW-DF2": {"core_hours": 18.09}, "optB88-vdW": {"core_hours": 17.11}, "HSE06-D3(BJ)": {"core_hours": 7.72, "card_hours": 0.04}, "ωB97M-V": {"core_hours": 40.62, "card_hours": 0.08}, "searches, and other runs": {"core_hours": 107.58, "card_hours": 0.1}}}